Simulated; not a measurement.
{"formula": "TaNbIr2Sn2", "space_group": "Pm", "property": "electric field gradients and quadrupole couplings", "method": {"name": "r²SCAN", "program": "dft", "known_error": "These runs use's own PAW data, which differ from the ground state's."}, "notes": ["The gradients are for atoms at rest. Vzz is the tensor's principal value of largest size. A coupling is the size of eQVzz/h, for the isotope's tabulated quadrupole moment Q (Stone, IAEA, INDC(NDS)-0833, 2021). A site's number counts its element's sites in the structure's order.", "Spin–orbit coupling is left out, which can move the gradients at and beside Ta, Ir and Sn. In our tests it moved some heavy elements' by next to nothing, and Bi's in Bi₂Se₃ by over half.", "The remaining notes are on the crystal's structure and ground state.", "In an intermetallic compound, boride, carbide or silicide of a transition metal, the gap in r²SCAN can be too wide as well as too narrow."], "caution": "Some of these results are doubtful; see the notes after them.", "structure": {"cell": {"a": 8.766, "b": 4.383, "c": 13.148, "beta": 109.47}, "sites": [["Ta", "1a", 0, 0, 0], ["Ta", "1a", 0.2498, 0, 0.5], ["Ta", "1a", 0.5, 0, 0.0002], ["Ta", "1b", 0.125, 0.5, 0.75], ["Nb", "1a", 0.7501, 0, 0.5003], ["Nb", "1b", 0.375, 0.5, 0.2502], ["Nb", "1b", 0.625, 0.5, 0.7503], ["Nb", "1b", 0.875, 0.5, 0.25], ["Ir", "1a", 0.1876, 0, 0.875], ["Ir", "1a", 0.4368, 0, 0.3756], ["Ir", "1a", 0.6878, 0, 0.876], ["Ir", "1a", 0.9386, 0, 0.3754], ["Ir", "1b", 0.0621, 0.5, 0.1242], ["Ir", "1b", 0.3114, 0.5, 0.6248], ["Ir", "1b", 0.562, 0.5, 0.1243], ["Ir", "1b", 0.8138, 0.5, 0.6257], ["Sn", "1a", 0.1249, 0, 0.2498], ["Sn", "1a", 0.3752, 0, 0.7501], ["Sn", "1a", 0.625, 0, 0.2502], ["Sn", "1a", 0.875, 0, 0.7504], ["Sn", "1b", 0.25, 0.5, -0.0001], ["Sn", "1b", 0.5003, 0.5, 0.5005], ["Sn", "1b", 0.75, 0.5, 0.0002], ["Sn", "1b", 0.9998, 0.5, 0.5]], "relaxed_in": "r²SCAN", "starting_structure": "a calculated one from the Open Quantum Materials Database"}, "values": {"sites": {"Ta1": {"Vzz_1e21_V_per_m2": 0.26, "asymmetry": 0.09, "isotope": "181Ta", "quadrupole_coupling_size_MHz": 20.3, "highest_NQR_line_MHz": 4.35}, "Ta2": {"Vzz_1e21_V_per_m2": 0.3, "asymmetry": 0.12, "isotope": "181Ta", "quadrupole_coupling_size_MHz": 23.3, "highest_NQR_line_MHz": 4.98}, "Ta3": {"Vzz_1e21_V_per_m2": 0.31, "asymmetry": 0.46, "isotope": "181Ta", "quadrupole_coupling_size_MHz": 23.8, "highest_NQR_line_MHz": 4.99}, "Ta4": {"Vzz_1e21_V_per_m2": -0.197, "asymmetry": 0.98, "isotope": "181Ta", "quadrupole_coupling_size_MHz": 15.1, "highest_NQR_line_MHz": 2.9}, "Nb1": {"Vzz_1e21_V_per_m2": -0.163, "asymmetry": 0.4, "isotope": "93Nb", "quadrupole_coupling_size_MHz": 1.26, "highest_NQR_line_MHz": 0.207}, "Nb2": {"Vzz_1e21_V_per_m2": -0.124, "asymmetry": 0.79, "isotope": "93Nb", "quadrupole_coupling_size_MHz": 0.963, "highest_NQR_line_MHz": 0.152}, "Nb3": {"Vzz_1e21_V_per_m2": -0.127, "asymmetry": 0.87, "isotope": "93Nb", "quadrupole_coupling_size_MHz": 0.982, "highest_NQR_line_MHz": 0.153}, "Nb4": {"Vzz_1e21_V_per_m2": -0.153, "asymmetry": 0.21, "isotope": "93Nb", "quadrupole_coupling_size_MHz": 1.18, "highest_NQR_line_MHz": 0.197}, "Ir1": {"Vzz_1e21_V_per_m2": 0.28, "asymmetry": 0.48, "Vzz_axis": "along a", "isotope": "191Ir", "quadrupole_coupling_size_MHz": 5.53, "highest_NQR_line_MHz": 2.87}, "Ir2": {"Vzz_1e21_V_per_m2": -1.19, "asymmetry": 0.16, "Vzz_axis": "along its bonds to Sn and Ta", "isotope": "191Ir", "quadrupole_coupling_size_MHz": 23.4, "highest_NQR_line_MHz": 11.8}, "Ir3": {"Vzz_1e21_V_per_m2": 1.25, "asymmetry": 0.74, "Vzz_axis": "along b", "isotope": "191Ir", "quadrupole_coupling_size_MHz": 24.7, "highest_NQR_line_MHz": 13.4}, "Ir4": {"Vzz_1e21_V_per_m2": -1.09, "asymmetry": 0.44, "Vzz_axis": "along its bonds to Sn and Ta", "isotope": "191Ir", "quadrupole_coupling_size_MHz": 21.5, "highest_NQR_line_MHz": 11.1}, "Ir5": {"Vzz_1e21_V_per_m2": -1.06, "asymmetry": 0.96, "Vzz_axis": "along b", "isotope": "191Ir", "quadrupole_coupling_size_MHz": 21.0, "highest_NQR_line_MHz": 12.0}, "Ir6": {"Vzz_1e21_V_per_m2": 1.32, "asymmetry": 0.04, "Vzz_axis": "along its bonds to Nb and Sn", "isotope": "191Ir", "quadrupole_coupling_size_MHz": 26.1, "highest_NQR_line_MHz": 13.1}, "Ir7": {"Vzz_1e21_V_per_m2": 0.92, "asymmetry": 0.95, "Vzz_axis": "along a", "isotope": "191Ir", "quadrupole_coupling_size_MHz": 18.2, "highest_NQR_line_MHz": 10.4}, "Ir8": {"Vzz_1e21_V_per_m2": -1.26, "asymmetry": 0.11, "Vzz_axis": "along its bonds to Sn and Ta", "isotope": "191Ir", "quadrupole_coupling_size_MHz": 24.8, "highest_NQR_line_MHz": 12.4}, "Sn1": {"Vzz_1e21_V_per_m2": 0.91, "asymmetry": 0.14}, "Sn2": {"Vzz_1e21_V_per_m2": 0.76, "asymmetry": 0.2}, "Sn3": {"Vzz_1e21_V_per_m2": -0.54, "asymmetry": 0.76}, "Sn4": {"Vzz_1e21_V_per_m2": -0.57, "asymmetry": 0.27}, "Sn5": {"Vzz_1e21_V_per_m2": 0.45, "asymmetry": 0.86}, "Sn6": {"Vzz_1e21_V_per_m2": -0.72, "asymmetry": 0.52}, "Sn7": {"Vzz_1e21_V_per_m2": -0.92, "asymmetry": 0.07}, "Sn8": {"Vzz_1e21_V_per_m2": -0.6, "asymmetry": 0.01}}}, "ground_state": {"method": "r²SCAN", "program": "dft", "energy_above_hull_meV_per_atom": 0, "magnetic_order": "none"}, "notes_on_the_results": {"notes": ["By Löwdin's projections in the DFT code, Ir3's d orbitals hold 8.01 electrons, and dxy + dx²−y² − (dxz + dyz)/2 − dz² is 0.00, with z along the axis of Vzz; Ir6's d orbitals hold 8.01 electrons, and dxy + dx²−y² − (dxz + dyz)/2 − dz² is 0.00, with z along the axis of Vzz; Ir8's d orbitals hold 8.01 electrons, and dxy + dx²−y² − (dxz + dyz)/2 − dz² is 0.00, with z along the axis of Vzz. These counts move charge from anions to cations, so they compare only between sites with like neighbours, and to about 0.03 electron. A positive imbalance makes Vzz more positive, but uneven p orbitals, which aren't counted, often outweigh it.", "The gradient at Ir1, Ir2, Ir3, Ir4, Ir5, Ir6, Ir7 and Ir8 is less sure than the known error says.", "Where the asymmetry is near 1, Vzz's sign and axis say little."]}, "run_times": {"this_property": ["r²SCAN single point with electric field gradients (24 atoms, 72 k-points): 1.8 min on 4 vCPUs (Intel Xeon).", "r²SCAN single point (24 atoms, 72 k-points): 62 s on 16 vCPUs (Intel Xeon).", "Together these used 24 vCPU-minutes."]}}